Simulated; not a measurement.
{"formula": "Mn2FeZnC", "space_group": "P4/mmm", "property": "plasma frequency and Fermi velocity", "method": {"name": "r²SCAN", "program": "The DFT code and BoltzTraP2 26.3.1", "known_error": "In our tests on 28 metals, its plasma frequencies missed the measured ones by 13% in the median and were mostly too high, most of all in the magnets Fe and FeSn, at 1.7 and 2.6 times the measured."}, "notes": ["BoltzTraP2 interpolated the bands from 1814 irreducible k-points. The sums over the Fermi surface are at 300 K, without spin–orbit coupling, averaged over magnetic domains. The plasma frequency is Drude's, unscreened. All electrons are taken to have one mean free path λ, which isn't calculated. Correlations that make electrons heavier are left out.", "These are the figures of the magnetic order that is given, and can change much with that order.", "The remaining notes are on the crystal's structure and ground state.", "r²SCAN puts the magnetic metals Cr, Fe and Co too low in energy beside many of their compounds, so one that has been made can seem unstable, most of all where that element is among its competing phases.", "r²SCAN can give a metal moments that are too large, or that the real one lacks, and can choose the wrong order."], "caution": "The crystal's structure or ground state is in some doubt; see the notes after the results.", "values": {"plasma_frequency_eV": 2.38, "rms_fermi_velocity_1e5_m_per_s": 2.65, "resistivity_times_mean_free_path_1e-16_ohm_m2": 25.3, "lowest_plasma_frequency_eV": 2.32, "highest_plasma_frequency_eV": 2.49, "resistivity_times_mean_free_path_along_best_axis_1e-16_ohm_m2": 24.4, "resistivity_times_mean_free_path_along_worst_axis_1e-16_ohm_m2": 25.8}, "structure": {"cell": {"a": 3.987, "c": 3.759}, "sites": [["Mn", "2e", 0, 0.5, 0.5], ["Fe", "1a", 0, 0, 0], ["Zn", "1c", 0.5, 0.5, 0], ["C", "1b", 0, 0, 0.5]], "relaxed_in": "r²SCAN", "starting_structure": "a calculated one from the Alexandria database"}, "ground_state": {"method": "r²SCAN", "program": "dft", "energy_above_hull_meV_per_atom": 38, "magnetic_order": "antiferromagnetic"}, "notes_on_the_results": {"notes": ["The plasma frequency is 2.32 eV in the ab plane and 2.49 along c, with a root mean square of 2.38. On their own k-mesh, these sums have 0.37 states per eV and atom at the Fermi level.", "The resistivity times λ is 25.8 × 10⁻¹⁶ Ω m² in the ab plane and 24.4 along c, with a harmonic mean of 25.3.", "The remaining notes are on the crystal's structure and ground state.", "In its magnetic order, a distortion strains the crystal by up to 0.9% and shifts atoms by up to 0.08 Å, which is averaged out in the structure that is given."]}, "run_times": {"this_property": ["r²SCAN single point with band energies, 11 runs (20 atoms, 405 k-points, spin-polarised): from 41 s (bands at 86 k-points) to 1.7 min (bands at 320 k-points) on 16 vCPUs (AMD EPYC), summing to 14 min.", "BoltzTraP2, band interpolation and Boltzmann transport, 4 runs (20 atoms): from 4 s (12 bands, 86 irreducible k-points) to 20 s (14 bands, 1,814 irreducible k-points) on 4 vCPUs (AMD EPYC), summing to 32 s.", "Together these used 3.6 vCPU-hours."]}}